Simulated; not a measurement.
{"formula": "Rb2KTlF6", "space_group": "C2/m", "property": "spin–orbit splittings at the band edges", "method": {"name": "r²SCAN with spin–orbit coupling", "program": "dft", "known_error": "In our tests on 11 semiconductors with no atom heavier than tellurium, r²SCAN's split-off energies were typically 5% under the measured ones (in Carrier and Wei, arXiv:cond-mat/0403409), while its gaps are usually too narrow, and its spin splittings have had only one test against measurement (Sakano et al., arXiv:1205.3005)."}, "notes": ["The bands, and so the gap, were made self-consistent with spin–orbit coupling, with no atom moved.", "The crystal has an inversion, which with time reversal keeps every level twofold, so no band's spins are split.", "Coordinates of k are in the reciprocal axes of the conventional cell.", "The remaining notes are on the crystal's structure and ground state.", "The gap of a halide in r²SCAN is typically 25 to 35% too narrow, by our tests."], "values": {"r²SCAN_gap_without_the_coupling_eV": 4.51, "r²SCAN_gap_with_the_coupling_eV": 4.49, "valence_top_at": "near k = (0.47, 0.49, 0.01)", "conduction_bottom_at": "Γ", "valence_spin_splitting_meV": 0, "valence_spin_splitting_coefficient_α_eV_Å": 0, "conduction_spin_splitting_meV": 0, "conduction_spin_splitting_coefficient_α_eV_Å": 0}, "structure": {"cell": {"a": 11.136, "b": 6.433, "c": 6.626, "beta": 124.48}, "sites": [["Rb", "4i", 0.2454, 0, 0.7342], ["K", "2a", 0, 0, 0], ["Tl", "2d", 0, 0.5, 0.5], ["F", "4i", 0.2751, 0, 0.1834], ["F", "8j", 0.054, 0.2641, 0.3294]], "relaxed_in": "r²SCAN", "starting_structure": "a calculated one from the Alexandria database"}, "ground_state": {"method": "r²SCAN", "program": "dft", "energy_above_hull_meV_per_atom": 0, "magnetic_order": "none"}, "notes_on_the_results": {"notes": ["Without the coupling, neither edge is a threefold level that lies clear of the other bands, so no split-off energy is given."]}, "run_times": {"this_property": ["r²SCAN+SOC single point with band energies (10 atoms, 48 k-points, with a search for the band edges over many further k-points): 13 s on 16 vCPUs (Intel Xeon)."]}}